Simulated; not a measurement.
{"formula": "MgZr5Ir6", "space_group": "Immm", "property": "plasma frequency and Fermi velocity", "method": {"name": "r²SCAN", "program": "The DFT code and BoltzTraP2 26.3.1", "known_error": "In our tests on 28 metals, its plasma frequencies missed the measured ones by 13% in the median and were mostly too high, most of all in the magnets Fe and FeSn, at 1.7 and 2.6 times the measured."}, "notes": ["BoltzTraP2 interpolated the bands from 3112 irreducible k-points. The sums over the Fermi surface are at 300 K, without spin–orbit coupling. The plasma frequency is Drude's, unscreened. All electrons are taken to have one mean free path λ, which isn't calculated. Correlations that make electrons heavier are left out."], "structure": {"cell": {"a": 4.401, "b": 7.13, "c": 13.203}, "sites": [["Mg", "2a", 0, 0, 0], ["Zr", "2d", 0.5, 0, 0.5], ["Zr", "4i", 0, 0, 0.3372], ["Zr", "4j", 0.5, 0, 0.1634], ["Ir", "4h", 0, 0.2569, 0.5], ["Ir", "8l", 0, 0.2445, 0.1678]], "relaxed_in": "r²SCAN", "starting_structure": "a calculated one from the Alexandria database"}, "values": {"plasma_frequency_eV": 4.54, "rms_fermi_velocity_1e5_m_per_s": 4.74, "resistivity_times_mean_free_path_1e-16_ohm_m2": 12.9, "lowest_plasma_frequency_eV": 3.28, "highest_plasma_frequency_eV": 6.27, "resistivity_times_mean_free_path_along_best_axis_1e-16_ohm_m2": 6.75, "resistivity_times_mean_free_path_along_worst_axis_1e-16_ohm_m2": 23.9}, "ground_state": {"method": "r²SCAN", "program": "dft", "energy_above_hull_meV_per_atom": 72, "magnetic_order": "none"}, "notes_on_the_results": {"notes": ["The plasma frequency is 6.27 eV along b, 3.42 along c and 3.28 along a, with a root mean square of 4.54. On their own k-mesh, these sums have 0.61 states per eV and atom at the Fermi level.", "The resistivity times λ is 6.75 × 10⁻¹⁶ Ω m² along b, 23.6 along a and 23.9 along c, with a harmonic mean of 12.9."]}, "run_times": {"this_property": ["r²SCAN single point with band energies, 13 runs (12 atoms, 243 k-points): from 10 s (bands at 77 k-points) to 44 s (bands at 575 k-points) on 16 vCPUs, summing to 5.5 min.", "BoltzTraP2, band interpolation and Boltzmann transport, 5 runs (12 atoms, 9 bands): from 7 s (77 irreducible k-points) to 60 s (3,112 irreducible k-points) on 4 vCPUs (Intel Xeon), summing to 98 s.", "Together these used 94 vCPU-minutes."]}}